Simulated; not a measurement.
{"formula": "MgV4Se8", "space_group": "C2/m", "property": "Bader charges", "method": {"name": "r²SCAN, with Bader's analysis of the density", "program": "our DFT code", "known_error": "In our tests on over 100 crystals, our DFT code's and VASP's mean charges of an element differed by 0.01 e in the median, and by about 0.3 e at most, in perchlorates, where our DFT code's match a calculation with all the electrons."}, "notes": ["Sites are numbered by element in the order of the structure's list, and are given only where an element's atoms differ by 0.05 e or more.", "A Bader charge is not an oxidation state: in a salt it's usually smaller, and in an alloy it also counts how the atoms share the space.", "Our own script averages the atoms' charges, and gives any maximum of the density on a bond between two like atoms of a non-metal or metalloid to those atoms.", "Electrons between the atoms, as in an electride, count as an atom's unless the density has a maximum there.", "The remaining notes are on the crystal's structure and ground state.", "Without a U, r²SCAN can turn an insulating sulfide or selenide with moments into a metal, as r²SCAN did GaV₄S₈ in our tests, though most such metals had no gap in HSE06 either.", "r²SCAN can give a metal moments that are too large, or that the real one lacks, and can choose the wrong order."], "structure": {"cell": {"a": 12.196, "b": 7.196, "c": 8.63, "beta": 133.32}, "sites": [["Mg", "2a", 0, 0, 0], ["V", "4h", 0, 0.2806, 0.5], ["V", "4i", 0.2759, 0, 0.5104], ["Se", "4i", 0.011, 0, 0.7005], ["Se", "4i", 0.4489, 0, 0.2361], ["Se", "8j", 0.2191, 0.2527, 0.266]], "relaxed_in": "r²SCAN", "starting_structure": "a calculated one from the Alexandria database"}, "values": {"mean_charges_e": {"Mg": 1.68, "V": 1.4, "Se": -0.91}, "charges_of_unlike_sites_e": {"Se1": -0.95, "Se2": -0.79, "Se3": -0.95}, "mean_basin_volumes_Å3": {"Mg": 6.0, "V": 10.1, "Se": 28.6}}, "ground_state": {"method": "r²SCAN", "program": "our DFT code", "energy_above_hull_meV_per_atom": 18, "magnetic_order": "ferromagnetic"}, "run_times": {"this_property": ["Our DFT code, r²SCAN single point with Bader charges (13 atoms, 360 k-points, spin-polarised): 94 s on 16 vCPUs (AMD EPYC)."]}}